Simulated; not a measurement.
{"formula": "RbMnSbI6", "space_group": "P312", "property": "refractive index and optical absorption", "method": {"name": "r²SCAN+U+rVV10 by independent particles, moved to HSE06's gap, without excitons, local fields, phonons or spin–orbit coupling", "program": "dft", "known_error": "We have no test on magnets, and in our tests on 54 other crystals with direct gaps over 1.2 eV, it missed the refractive index measured below the gap by 3% on average."}, "notes": ["In a magnet one shift for all transitions is crude, and those within an ion's own shell, which colour many such crystals, are missing.", "The onsets share the error of HSE06's gap. We have no test on such magnets, and in our tests on 44 magnetic insulators of 3d metals HSE06 missed the measured gap by 0.7 eV on average.", "The remaining notes are on the crystal's structure and ground state.", "In our tests on five chlorides and bromides, the gap in r²SCAN with a U was up to 1.5 eV too narrow.", "With spin–orbit coupling a gap in r²SCAN+U+rVV10 is usually too narrow, so it needn't be nearer the real one than the gap without.", "r²SCAN+U+rVV10 can choose the wrong magnetic order, or give one to a crystal that really has none."], "caution": "Some of these results are doubtful; see the notes after them.", "values": {"refractive_index_at_long_wavelengths": 2.24, "electronic_permittivity": 5.03, "refractive_index_at_589_nm": 2.45, "refractive_index_at_589_nm_by_polarisation": {"across c": 2.49, "along c": 2.36}, "birefringence_at_long_wavelengths": 0.081, "birefringence_at_589_nm": 0.128, "abbe_number": 6.8, "onset_of_direct_absorption_at_1_per_μm_eV": 3.08, "onset_above_band_gap_eV": 0.01, "onset_of_direct_absorption_at_10_per_μm_eV": 3.18, "direct_absorption_at_589_nm_per_μm": 0, "efficiency_of_an_ideal_solar_cell_0.5_μm_thick_by_direct_absorption_percent": 3.7}, "structure": {"cell": {"a": 7.66, "c": 7.75}, "sites": [["Rb", "1a", 0, 0, 0], ["Mn", "1d", "1/3", "2/3", 0.5], ["Sb", "1f", "2/3", "1/3", 0.5], ["I", "6l", 0.0112, 0.377, 0.7225]], "relaxed_in": "r²SCAN+U+rVV10 (U = 1.7 eV on Mn)", "starting_structure": "a calculated one from the Alexandria database"}, "ground_state": {"method": "r²SCAN+U+rVV10", "program": "dft", "energy_above_hull_meV_per_atom": 48, "magnetic_order": "antiferromagnetic"}, "notes_on_the_results": {"notes": ["Every transition is moved up by 0.41 eV, which makes the least direct gap 3.08 eV, as in HSE06. That is also its band gap, to within 0.02 eV.", "The transition across r²SCAN+U+rVV10's least direct gap is allowed: its Kane energy 2|p|²/m is 1.26 eV, as a mean over polarisations (1.9 across c and 0.01 along c). That is summed over the 2 transitions within about 0.03 eV of the lowest. Another strong transition lies only 0.09 eV higher, and isn't counted.", "The polarisations' onsets lie close together: their spread, from where one reaches 1 per μm to where all do, is 0.05 eV.", "Up to 10 eV, the mean ε₂, smoothed by 0.1 eV, has peaks of 9.9 at 3.5 eV, 7.5 at 4.4 eV, 4.2 at 6.8 eV and 5.3 at 7.8 eV.", "Sunlight (AM1.5G) offers 1.5 mA/cm² above the band gap of 3.07 eV, of which a film 500 nm thick on a mirror, with no reflection at its front, absorbs 1.4. With only the radiative loss of a perfect absorber with that gap, a film's efficiency would be 3.7%.", "The order of its spins splits polarisations that the given structure makes alike, so the spread of the onsets is unsure, and the birefringence may owe something to that order.", "Spin–orbit coupling, which is left out, narrows the band gap by an estimated 0.38 eV, and may move the onsets by as much. The Abbe number would be lower, with the edge so near to blue light. A solar cell's efficiency could be far from this one.", "The remaining notes are on the crystal's structure and ground state.", "The spins lie 7.7 Å or more apart and hardly couple, so they would be paramagnetic at all but the lowest temperatures.", "The ground state's band edges weren't searched for again with spin–orbit coupling, so its gap with that may be too wide."]}, "run_times": {"this_property": ["HSE06 single point with band energies (18 atoms, 12 k-points, bands at 6 k-points, spin-polarised): 3.7 min on 32 vCPUs (Intel Xeon).", "PBEsol+U single point (18 atoms, 4 k-points, spin-polarised): 12 s on 4 vCPUs (AMD EPYC).", "HSE06 single point (18 atoms, 12 k-points, spin-polarised): 54 s on 32 vCPUs (Intel Xeon).", "r²SCAN+U+rVV10 single point with independent-particle optics (18 atoms, 96 k-points, 280 bands, k·p interpolation between the k-points, spin-polarised): 4.9 min on 16 vCPUs (Intel Xeon).", "r²SCAN+U+rVV10 single point with independent-particle optics (18 atoms, 96 k-points, 1 k-point for the optics, 59 empty bands, spin-polarised): 4.3 min on 16 vCPUs (Intel Xeon).", "Together these used 4.9 vCPU-hours."]}}